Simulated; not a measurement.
{"formula": "BaCuTeF", "space_group": "P4/nmm", "property": "surface energy and band edges", "of": {"face": "(1 0 0)", "termination": "BaCuTeF, with BaCuTeF at 2.21 Å beneath it as cut"}, "method": {"name": "r²SCAN on a slab, with HSE06 for the band edges that are marked so", "program": "dft", "known_error": "In our tests on ten faces, ionisation energies were on average 0.4 eV off in HSE06 and 0.8 in r²SCAN, and up to 1.1 and 1.7 too low (MgO), and seven faces' affinities 0.3 and 0.4 eV off on average, and up to 0.9 and 1.2; the surface energy is untested."}, "notes": ["The cut breaks 9.6 Ba–Te (3.57 Å), 4.8 Ba–F (2.66 Å), 4.8 Cu–Cu (3.13 Å) and 4.8 Cu–Te (2.67 Å) bonds per nm², for the two new faces together.", "The Cu–Cu pairs were taken for bonds by their distances alone. Here those atoms are at most weakly bonded to each other, so those pairs are better read as contacts.", "The slab is bare and stoichiometric. A learned potential (PET-OMat) chose its cut and starting positions, from which r²SCAN relaxed it, with its middle held. A reconstruction may have been missed.", "The remaining notes are on the crystal's structure and ground state.", "r²SCAN puts Cu's and Ag's filled d levels too high, so such a compound's gap is typically 0.6 to 1.1 eV too narrow, and can close.", "With spin–orbit coupling a gap in r²SCAN is usually too narrow, so it needn't be nearer the real one than the gap without."], "structure": {"origin_choice": 2, "cell": {"a": 4.422, "c": 9.415}, "sites": [["Ba", "2c", 0.25, 0.25, 0.3433], ["Cu", "2a", 0.75, 0.25, 0], ["Te", "2c", 0.25, 0.25, 0.8401], ["F", "2b", 0.75, 0.25, 0.5]], "relaxed_in": "r²SCAN", "starting_structure": "a calculated one from the Materials Project", "slab": {"atoms": 40, "thickness_A": 22.1, "surface_cell": {"a": 4.42, "b": 9.41, "gamma": 90.0}}}, "values": {"surface_energy_J_per_m2": 0.44, "ionisation_energy_eV": 3.34, "electron_affinity_eV": 2.11, "ionisation_energy_hse06_eV": 3.81, "electron_affinity_hse06_eV": 1.87, "gap_at_face_eV": 1.23, "tensile_surface_stress_averaged_over_directions_N_per_m": 0.5, "outer_atoms_move_out_from_slab_middle_A": {"Ba": -0.12, "Cu": -0.7, "Te": 0.24, "F": 0.04}}, "ground_state": {"method": "r²SCAN", "program": "dft", "energy_above_hull_meV_per_atom": 0, "magnetic_order": "none"}, "notes_on_the_results": {"notes": ["The values leave out spin–orbit coupling, which takes the crystal's gap from 1.23 to 1.07 eV, and can move both band edges."]}, "run_times": {"this_property": ["The learned potential PET-OMat, first guess at the structure, which DFT may not use (8 atoms): 7 s on 4 vCPUs (Intel Xeon).", "The learned potential PET-OMat, screening and relaxations of candidate slabs, 3 runs (at most 128 atoms): from 37 s (1 face) to 2.8 min (13 faces) on 16 vCPUs, summing to 4.1 min.", "r²SCAN relaxation in a fixed cell, 8 runs (8 k-points, cell with vacuum): from 21 s (24 atoms, 6 steps) to 86 s (48 atoms, 11 steps) on 16 vCPUs (AMD EPYC), summing to 5.4 min.", "r²SCAN single point, 5 runs (cell with vacuum): from 20 s (32 atoms, 10 k-points) to 33 s (48 atoms, 10 k-points) on 16 vCPUs (AMD EPYC), summing to 2.0 min.", "r²SCAN single point, 9 runs: from 10 s (8 atoms, 60 k-points) to 52 s (24 atoms, 10 k-points, cell with vacuum) on 4 vCPUs (AMD EPYC), summing to 4.5 min.", "r²SCAN single point with band energies, 4 runs (bands at 21 k-points, cell with vacuum): from 57 s (40 atoms, 10 k-points) to 74 s (48 atoms, 10 k-points) on 16 vCPUs (AMD EPYC), summing to 4.3 min.", "r²SCAN single point with band energies, 2 runs (8 atoms, bands at 1 k-point): 8 s (75 k-points) and 9 s (72 k-points) on 4 vCPUs (AMD EPYC).", "HSE06 single point (8 atoms, 72 k-points): 15 s on 16 vCPUs (AMD EPYC).", "HSE06 single point, 3 runs (cell with vacuum): from 5.4 min to 9.6 min (both of those: 24 atoms, 6 k-points) on 16 vCPUs, summing to 22 min.", "Together these used 11 vCPU-hours.", "These runs were for 4 cuts of its faces together."]}}